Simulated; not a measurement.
{"formula": "CaBi2", "space_group": "Cmcm", "property": "electron–phonon coupling and superconductivity", "method": {"name": "An attempt at harmonic phonons and their coupling to the electrons by linear response in r²SCAN, without spin–orbit coupling, and then at the isotropic Eliashberg equations, with an assumed μ* of 0.13, the conventional value (arXiv:cond-mat/9604124), which we take at the phonons' root mean square energy", "program": "dft", "known_error": "In our tests, several metals that have been made had an imaginary phonon in PBEsol, and of the 48 that didn't, three had one in r²SCAN."}, "notes": ["Spin–orbit coupling is left out, which may matter with Bi.", "The second relaxation and the linear response have no dispersion forces."], "caution": "Some of these results are doubtful; see the notes after them.", "structure": {"cell": {"a": 4.734, "b": 17.195, "c": 4.503}, "sites": [["Ca", "4c", 0, 0.1003, 0.25], ["Bi", "4c", 0, 0.4359, 0.25], ["Bi", "4c", 0, 0.7418, 0.25]], "relaxed_in": "r²SCAN+rVV10", "starting_structure": "a measured one from the Crystallography Open Database"}, "values": {"electron_phonon_coupling_lambda": null, "superconducting_temperature_K": null}, "measured": ["The measured electron–phonon coupling is 0.59, by McMillan's formula from the critical temperature, on a single crystal (Winiarski et al., arXiv:1607.07603, 2016).", "The measured superconducting critical temperature is 2 K, from the heat capacity, on a single crystal (Winiarski et al., arXiv:1607.07603, 2016).", "The measured Sommerfeld coefficient is 4.1 mJ/K² per mole of formula units, after taking off 0.5 for impurity phases, from 0.9 to 1.8 K, from the heat capacity, on a single crystal (Winiarski et al., arXiv:1607.07603, 2016).", "The coupling isn't measured directly. It is fitted to a tunnelling spectrum, or worked out from the critical temperature with an assumed Coulomb repulsion.", "A measured coefficient includes the enhancement of the electrons' mass by phonons and by spin fluctuations."], "ground_state": {"method": "r²SCAN+rVV10", "program": "dft", "energy_above_hull_meV_per_atom": 0, "magnetic_order": "none"}, "notes_on_the_results": {"notes": ["No value is given. Its phonons are real at the calculated wavevectors but come out imaginary between them, as they do in a crystal that is nearly unstable, or on a mesh that is too coarse. There were 4 runs, in which the phonons' mesh, the k-points and the Fermi surface's mesh stood for supercells of the following widths. At 11, 34 and 90 Å, some phonons came out imaginary between the calculated wavevectors. At 14, 27 and 109 Å, the same happened. At 17, 35 and 104 Å, some phonons came out imaginary between the calculated wavevectors, and λ was 0.50. At 19, 38 and 114 Å, some phonons came out imaginary between the calculated wavevectors, and λ was 0.49. No larger mesh was tried, by our limits on a calculation's memory and time.", "The run's numbers follow all the same. They may be far off.", "The DFT code relaxed the crystal again in r²SCAN, where its volume is 2.1% larger. Linear response gave its harmonic phonons and their coupling to the electrons, on a mesh that stands for a supercell 19 Å wide. The electrons' smearing of 0.4 eV, with which the phonons were calculated, can hide a weak charge-density wave. For the sums over the Fermi surface, the phonons and their coupling were interpolated onto a much denser mesh.", "Coupling: λ = 0.49, with 0.31 states per eV per atom at r²SCAN's Fermi level. The phonons that couple have a logarithmic mean of 7.4 meV and a root mean square of 9.2 meV, so λ⟨ω²⟩ = 42 meV². That product goes inversely as the mass of the atoms that move, so it weighs light atoms most, and compares the strength of scattering only between crystals of like masses. The highest phonon is 20.8 meV.", "Phonons under 7.8 meV give half of λ. By wavevector, the 36% of the zone that couples most strongly gives half. The three lowest of the 18 branches give 21%. By the atoms that move, Ca gives 0.07 and Bi gives 0.41.", "Transition: the isotropic Eliashberg equations give 0.49 K with an assumed repulsion of μ* = 0.13 at the phonons' root mean square energy, 0.87 K with 0.10 and 0.25 K with 0.16. McMillan's formula gives 0.57 K, and Allen and Dynes's 0.58 K.", "The anisotropic equations, which let the gap vary over the Fermi surface as it can in a clean crystal, and follow the density of states away from the Fermi level, give 0.95 K. At a quarter of that temperature, the middle 90% of the states at the Fermi level have gaps of 0.043 to 0.181 meV, a spread of 130% of their mean. With a transition under 1 K, that spread is unsure, and isn't among the values.", "The coupling makes the electrons 1 + λ = 1.49 times as heavy, and with that their heat capacity over the temperature is γ = 3.22 mJ/(mol K²) per formula unit. The bands alone give a plasma energy of E = 4.9 eV and a Fermi speed of v = 0.98 × 10⁶ m/s, in the mean over directions. Without defects, the London penetration depth is then ħc√(1 + λ)/E = 49 nm. Mitrović's fit gives a superconducting gap of Δ = 0.0753 meV for the isotropic transition, and so a coherence length of ħv/(πΔ(1 + λ)) = 1820 nm.", "With an eighth of the points on the mesh for the Fermi surface, λ comes out 8% lower, and the transition 0.2 K lower. That is usually mostly the coarser mesh's own error, and no error bar. The full mesh's density of states is within 3% of the converged one. These numbers are from the run at 19, 38 and 114 Å. At q = (0.5, 0.5, 0) and q = (0.5, 0.5, 0.5) in the reciprocal axes of the cell that is given, where a distortion would double the primitive cell, the phonons are merely interpolated, so an instability there could be missed. The usual correction of the interpolated phonons, from the Fermi surface's mesh, couldn't be had, so they are interpolated plainly, which can put λ a fifth or more off.", "The remaining notes are on the crystal's structure and ground state.", "An estimate puts this formula's other structure higher. It rests on a stored DFT result in the DFT code's r²SCAN, shifted by a fit to the scale of the DFT code's r²SCAN+rVV10. Only the shift depends on a structure that a learned potential relaxed."]}, "run_times": {"this_property": ["r²SCAN single point, 2 runs (6 atoms): 5 s (48 k-points) and 15 s (448 k-points) on 4 vCPUs (AMD EPYC).", "r²SCAN relaxation (6 atoms, 224 k-points, 5 steps): 23 s on 4 vCPUs (AMD EPYC).", "r²SCAN relaxation (6 atoms, 448 k-points, 4 steps): 16 s on 16 vCPUs (AMD EPYC).", "r²SCAN DFPT electron–phonon coupling with its ground state, Boltzmann resistivity and Eliashberg equations, stopped early after an imaginary phonon, 2 runs (6 atoms): 14 min (120 k-points, 15-point q-mesh) and 15 min (243 k-points, 9-point q-mesh) on 60 vCPUs (AMD EPYC).", "r²SCAN DFPT electron–phonon coupling with its ground state, Boltzmann resistivity and Eliashberg equations, 2 runs (6 atoms): 80 min (160 k-points, 20-point q-mesh, 4,320-point fine k- and q-mesh) and 2.3 h (256 k-points, 32-point q-mesh, 6,912-point fine k- and q-mesh) on 60 vCPUs (AMD EPYC).", "Together these used 248 vCPU-hours."]}}